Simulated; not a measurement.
{"formula": "MgSiO3", "space_group": "Pnma", "property": "point defect", "of": {"defect": "P on Si's site"}, "method": {"name": "HSE06 supercell at one k-point, with the atoms held where r²SCAN left them after a search in PBEsol, and corrected for its size", "program": "VASP 6.6.1, with our DFT code for the band gap and the permittivities, and pydefect 0.10.1 for the correction"}, "notes": ["Charges from +1 to −1 were calculated, in a supercell of 80 atoms whose images lie 9.5 Å apart. There, at one mean-value k-point, away from Γ, VASP relaxed eleven defect structures with PBEsol, and then, with r²SCAN, the best at each charge that the defect held. A relaxation stops, often at its first step in the second functional, once it is predicted to gain under 4 meV more in the first or 8 meV in the second, and that gain is counted. One that runs out of steps may have up to 50 meV left. The size correction (after Kumagai and Oba) uses a static permittivity of 13 to 24 by axis.", "Only the nearest neighbours are listed, so longer bonds may be left out.", "The remaining notes are on the crystal's structure and ground state.", "The measured crystal that matches it was made under high pressure, and may be only metastable at normal pressure.", "A real form can lie above another if it is made at high pressure or temperature. DFT can also misrank two forms, as r²SCAN puts rutile above anatase, and hcp Co above bcc.", "The gap in r²SCAN is typically 20 to 30% too narrow, by our tests."], "caution": "Some of these results are doubtful; see the notes after them.", "structure": {"cell": {"a": 4.933, "b": 6.899, "c": 4.774}, "sites": [["Mg", "4c", 0.0576, 0.25, 0.4849], ["Si", "4a", 0, 0, 0], ["O", "4c", 0.466, 0.25, 0.6034], ["O", "8d", 0.2015, 0.5534, 0.6965]], "relaxed_in": "r²SCAN", "starting_structure": "a measured one from the Crystallography Open Database"}, "values": {"host_band_gap_eV": 7.93, "stable_charges": [1, -1], "transition_levels": [{"charges": "+1/-1", "above_valence_band_eV": 5.58, "below_conduction_band_eV": 2.35}]}, "ground_state": {"method": "r²SCAN", "program": "our DFT code", "energy_above_hull_meV_per_atom": 201, "magnetic_order": "none"}, "notes_on_the_results": {"notes": ["VASP then ran HSE06 on three of the defect's structures and on the perfect cell, with the atoms held. Those are the states that were stable in r²SCAN or might become so, and the hybrid hasn't tested any other charge. The valence-band top is the perfect cell's highest level, moved by r²SCAN's step from its k-point to the true top, and the gap of 7.9 eV is HSE06's by our DFT code.", "As the Fermi level rises through the gap, the defect's charge goes from +1 to −1. (+1/−1) lies 5.58 eV above the valence-band top and 2.35 eV below the conduction-band bottom. It takes more than one electron at once (negative U), and there the charge 0 lies 0.53 eV higher.", "Counting from the valence-band top, the study from r²SCAN's energies, in the same gap, has (+1/−1) at 5.64 eV.", "At a charge of +1, it has 6 O at 1.72 to 1.74 Å, where Si had 6 O at 1.79 Å. At a charge of −1, it has 3 O at 1.66 to 1.76 Å, where Si had 6 O at 1.79 Å (of which 3 O are now 2.25 to 2.29 Å away), and lies 0.3 Å off the site.", "HSE06 often makes so wide a gap too narrow, by a few tenths of an eV or, in the widest, by over 2 eV, so levels may lie further from one edge or both than is given, and one just inside the true gap may be missed.", "The remaining notes are on the crystal's structure and ground state.", "The crystal lies 201 meV per atom above another structure of this formula, a measured one (COD 1548551) in space group P2_1/c."], "on_the_method": {"known_error": "Twenty donors' levels were 0.13 eV from measured ones on average, but the eight deeper than 0.1 eV were 0.3 off and the worst 1.2."}}, "run_times": {"this_property": ["Our DFT code, r²SCAN single point (20 atoms, 72 k-points): 11 s on 4 vCPUs (Intel Xeon).", "Our DFT code, HSE06 single point with band energies (20 atoms, 32 k-points, bands at 1 k-point): 34 s on 16 vCPUs (Intel Xeon).", "Our DFT code, r²SCAN single point with band energies (20 atoms, 108 k-points, bands at 4 k-points): 12 s on 4 vCPUs (Intel Xeon).", "Our DFT code, r²SCAN DFPT Γ-point phonons, permittivity and Born charges with their ground state (20 atoms, 72 k-points, further k-points of its own for the field's response): 28 s on 16 vCPUs (AMD EPYC).", "pydefect, finite-size charge corrections, 12 runs: 2 to 4 s each on 4 vCPUs, summing to 28 s.", "Its runs, timed or not, include those on the perfect crystal, and the semilocal search for the defect's structures."]}}